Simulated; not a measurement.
{"formula": "La3Ir2PdSn3", "space_group": "P-62m", "property": "plasma frequency and Fermi velocity", "method": {"name": "r²SCAN", "program": "The DFT code and BoltzTraP2 26.3.1", "known_error": "In our tests on 28 metals, its plasma frequencies missed the measured ones by 13% in the median and were mostly too high, most of all in the magnets Fe and FeSn, at 1.7 and 2.6 times the measured."}, "notes": ["BoltzTraP2 interpolated the bands from 228 irreducible k-points. The sums over the Fermi surface are at 300 K, without spin–orbit coupling. The plasma frequency is Drude's, unscreened. All electrons are taken to have one mean free path λ, which isn't calculated. Correlations that make electrons heavier are left out."], "structure": {"cell": {"a": 7.569, "c": 4.23}, "sites": [["La", "3f", 0.4194, 0, 0], ["Ir", "2d", "1/3", "2/3", 0.5], ["Pd", "1a", 0, 0, 0], ["Sn", "3g", 0.7493, 0, 0.5]], "relaxed_in": "r²SCAN", "starting_structure": "a calculated one from the Open Quantum Materials Database"}, "values": {"plasma_frequency_eV": 2.96, "rms_fermi_velocity_1e5_m_per_s": 4.27, "resistivity_times_mean_free_path_1e-16_ohm_m2": 26.6, "lowest_plasma_frequency_eV": 2.35, "highest_plasma_frequency_eV": 3.92, "resistivity_times_mean_free_path_along_best_axis_1e-16_ohm_m2": 15.8, "resistivity_times_mean_free_path_along_worst_axis_1e-16_ohm_m2": 40.5}, "ground_state": {"method": "r²SCAN", "program": "dft", "energy_above_hull_meV_per_atom": 25, "magnetic_order": "none"}, "notes_on_the_results": {"notes": ["The plasma frequency is 2.35 eV in the ab plane and 3.92 along c, with a root mean square of 2.96. On their own k-mesh, these sums have 0.43 states per eV and atom at the Fermi level.", "The resistivity times λ is 40.5 × 10⁻¹⁶ Ω m² in the ab plane and 15.8 along c, with a harmonic mean of 26.6."]}, "run_times": {"this_property": ["r²SCAN single point with band energies (9 atoms, 243 k-points, bands at 42 k-points): 25 s on 4 vCPUs (AMD EPYC).", "r²SCAN single point with band energies, 4 runs (9 atoms, 243 k-points): from 13 s (bands at 108 k-points) to 36 s (bands at 320 k-points) on 16 vCPUs (AMD EPYC), summing to 93 s.", "BoltzTraP2, band interpolation and Boltzmann transport, 3 runs (9 atoms, 6 bands): from 4 s (42 irreducible k-points) to 5 s (108 irreducible k-points) on 4 vCPUs (AMD EPYC), summing to 13 s.", "Together these used 27 vCPU-minutes."]}}